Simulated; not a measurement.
{"formula": "SiH", "space_group": "P-3m1", "property": "Bader charges", "method": {"name": "r²SCAN+rVV10, with Bader's analysis of the density", "program": "our DFT code", "known_error": "In our tests on over 100 crystals, our DFT code's and VASP's mean charges of an element differed by 0.01 e in the median, and by about 0.3 e at most, in perchlorates, where our DFT code's match a calculation with all the electrons."}, "notes": ["A Bader charge is not an oxidation state: in a salt it's usually smaller, and in an alloy it also counts how the atoms share the space.", "Our own script averages the atoms' charges, and gives any maximum of the density on a bond between two like atoms of a non-metal or metalloid to those atoms.", "The remaining notes are on the crystal's structure and ground state.", "The gap in r²SCAN+rVV10 is typically 20 to 30% too narrow, by our tests."], "values": {"mean_charges_e": {"Si": 0.66, "H": -0.66}, "mean_basin_volumes_Å3": {"Si": 18.5, "H": 13.3}}, "structure": {"cell": {"a": 3.869, "c": 4.992}, "sites": [["Si", "2d", "1/3", "2/3", 0.0717], ["H", "2d", "1/3", "2/3", 0.3706]], "relaxed_in": "r²SCAN+rVV10", "starting_structure": "a measured one from the Crystallography Open Database"}, "ground_state": {"method": "r²SCAN+rVV10", "program": "our DFT code", "energy_above_hull_meV_per_atom": 49, "magnetic_order": "none"}, "notes_on_the_results": {"notes": ["The remaining notes are on the crystal's structure and ground state.", "Its volume ends 6% smaller and its cell's c ends 8% shorter than in the measured structure from which it began. The calculation leaves out thermal and zero-point expansion."]}, "run_times": {"this_property": ["Our DFT code, r²SCAN+rVV10 single point with Bader charges (4 atoms, 800 k-points): 7 s on 4 vCPUs (AMD EPYC)."]}}